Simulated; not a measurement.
{"formula": "Mg3ZnSe4", "space_group": "P-43m", "property": "surface energy and band edges", "of": {"face": "(3 3 1)", "terminations": ["half a plane of Se, with 2 Mg (out of Mg3Zn) at 0.34 Å and 4 Se at 1.35 Å beneath it as cut", "MgZn (out of Mg3Zn), with half a plane of Se at 0.33 Å and Mg3Zn at 1.34 Å beneath it as cut"]}, "method": {"name": "r²SCAN+rVV10 on a slab", "program": "dft"}, "notes": ["The cut isn't flat, but goes round some atoms.", "The cut breaks 6.0 Mg–Se (2.56 Å) and 2.0 Zn–Se (2.47 Å) bonds per nm², for the two new faces together.", "The slab's two sides differ, so its energy and stress are their means, and any pair of numbers is in the order of the terminations.", "The slab is bare and stoichiometric. A learned potential (PET-OMat) chose its cut.", "The remaining notes are on the crystal's structure and ground state.", "The gap in r²SCAN+rVV10 is typically 20 to 30% too narrow, by our tests."], "caution": "Some of these results are doubtful; see the notes after them.", "structure": {"cell": {"a": 5.857}, "sites": [["Mg", "3c", 0, 0.5, 0.5], ["Zn", "1a", 0, 0, 0], ["Se", "4e", 0.2434, 0.2434, 0.2434]], "relaxed_in": "r²SCAN+rVV10", "starting_structure": "a calculated one from the Alexandria database", "slab": {"atoms": 96, "thickness_A": 16.1, "surface_cell": {"a": 8.28, "b": 18.52, "gamma": 77.1}}}, "values": {"mean_surface_energy_J_per_m2": null, "ionisation_energy_eV": null, "electron_affinity_eV": null}, "ground_state": {"method": "r²SCAN+rVV10", "program": "dft", "energy_above_hull_meV_per_atom": 31, "magnetic_order": "none"}, "notes_on_the_results": {"notes": ["As cut, the slab has an electric field inside, from a polar cut or from charge that passes between its sides, and it wasn't relaxed. Another termination of this face needn't have one. Such a field tilts a slab's levels, and makes its energy depend on its thickness. So its figures are unreliable, and none is given as a value."], "on_the_method": {"known_error": "None applies, since it gives no value."}}, "run_times": {"this_property": ["The learned potential PET-OMat, first guess at the structure, which DFT may not use (8 atoms): 7 s on 4 vCPUs (Intel Xeon).", "The learned potential PET-OMat, screening and relaxations of candidate slabs, 4 runs (at most 128 atoms): from 54 s (1 face) to 3.5 min (9 faces) on 16 vCPUs, summing to 6.7 min.", "r²SCAN+rVV10 single point, 14 runs: from 14 s (32 atoms, 16 k-points, cell with vacuum) to 7.1 min (96 atoms, 21 k-points, cell with vacuum) on 16 vCPUs (AMD EPYC), summing to 27 min.", "r²SCAN+rVV10 single point, 9 runs: from 11 s (8 atoms, 162 k-points) to 1.8 min (8 atoms, 1,176 k-points) on 4 vCPUs, summing to 5.5 min.", "r²SCAN+rVV10 relaxation in a fixed cell (24 atoms, 6 k-points, cell with vacuum, 4 steps): 37 s on 4 vCPUs (AMD EPYC 9R45).", "r²SCAN+rVV10 relaxation in a fixed cell, 5 runs (cell with vacuum): from 13 s (24 atoms, 9 k-points, 5 steps) to 2.6 min (64 atoms, 4 k-points, 13 steps) on 16 vCPUs (AMD EPYC), summing to 4.1 min.", "r²SCAN+rVV10 single point with band energies, 3 runs (cell with vacuum): from 27 s (32 atoms, 16 k-points, bands at 20 k-points) to 4.4 min (64 atoms, 6 k-points, bands at 17 k-points) on 16 vCPUs (AMD EPYC), summing to 5.9 min.", "r²SCAN+rVV10 single point with band energies, 2 runs (8 atoms, bands at 1 k-point): 6 s (32 k-points) and 7 s (54 k-points) on 4 vCPUs (AMD EPYC).", "HSE06 single point (8 atoms, 54 k-points): 16 s on 16 vCPUs (AMD EPYC).", "HSE06 single point, 3 runs (cell with vacuum): from 3.6 min (24 atoms, 9 k-points) to 22 min (40 atoms, 4 k-points) on 16 vCPUs (AMD EPYC), summing to 32 min.", "Together these used 21 vCPU-hours.", "These runs were for 6 cuts of its faces together."]}}